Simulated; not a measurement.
{"formula": "InRuF6", "space_group": "R-3", "property": "electronic permittivity and Born charges", "method": {"name": "HSE06 perturbation theory, with the ions held, on the structure from r²SCAN, in its magnetic order", "program": "dft", "known_error": "In our tests of HSE06 on 15 magnetic insulators, beside four in which it gave no value or didn't finish, the electronic permittivity was typically 6% from the measured one, and no crystal's mean error was much over 10%, except in two compounds of Eu, whose values were 20 and 51% too high, but no tested crystal had a moment on a 4d or 5d metal."}, "notes": ["The indices and the reflectance, at normal incidence, hold well below the gap and above the vibrations, and the polarisability is by Clausius and Mossotti's relation. A single permittivity is a mean over directions, and the single index and the reflectance follow from the mean electronic permittivity. The principal indices are listed lowest first, and the birefringence is their spread.", "Tensors have x along a and y in the plane of a and b, and a Born tensor is that of the atom at its site's listed position, with a row for each direction of the field.", "The structure's stability wasn't tested in HSE06.", "The remaining notes are on the crystal's structure and ground state.", "r²SCAN can choose the wrong magnetic order, or give one to a crystal that really has none."], "caution": "Some of these results are doubtful; see the notes after them.", "structure": {"cell": {"a": 5.125, "c": 14.162}, "sites": [["In", "3a", 0, 0, 0], ["Ru", "3b", 0, 0, 0.5], ["F", "18f", 0.0106, 0.3561, 0.2488]], "relaxed_in": "r²SCAN", "starting_structure": "a calculated one from the Alexandria database"}, "values": {"electronic_permittivity": 2.56, "refractive_index": 1.6, "principal_refractive_indices": [1.591, 1.591, 1.615], "birefringence": 0.023, "reflectance_below_the_gap": 0.053, "electronic_polarisability_Å3_per_formula_unit": 8.76, "electronic_permittivity_tensor": [[2.53, 0, 0], [0, 2.53, 0], [0, 0, 2.61]], "born_charges_e": [{"site": "In", "mean": 3.57, "tensor": [[3.48, -0.47, 0], [0.47, 3.48, 0], [0, 0, 3.76]]}, {"site": "Ru", "mean": 3.12, "tensor": [[3.03, 0.38, 0], [-0.38, 3.03, 0], [0, 0, 3.31]]}, {"site": "F", "mean": -1.12, "tensor": [[-1.16, -0.44, 0.6], [-0.47, -1.01, 0.48], [0.59, 0.49, -1.18]]}]}, "ground_state": {"method": "r²SCAN", "program": "dft", "energy_above_hull_meV_per_atom": 28, "magnetic_order": "ferromagnetic", "kind_of_order_is_decided_in_this_method": false}, "notes_on_the_results": {"notes": ["Where the gap without exact exchange is narrow or closed, as it is here, HSE06's electronic permittivity can be far off.", "The remaining notes are on the crystal's structure and ground state.", "The magnetic order is undecided, since the lowest states are too close to rank with confidence.", "Without a U, the gap in r²SCAN of a compound with moments on an open d shell can be several times too narrow.", "The ground state leaves out spin–orbit coupling, which is strong on Ru, and can change or remove the moments, and with them the order and any gap."]}, "run_times": {"this_property": ["HSE06 single point (8 atoms, 98 k-points, spin-polarised): 25 s on 16 vCPUs (Intel Xeon).", "HSE06 DFPT permittivity and Born charges with their ground state (8 atoms, 98 k-points, further k-points of its own for the field's response, spin-polarised): 2.9 min on 32 vCPUs (Intel Xeon).", "Together these used 98 vCPU-minutes."]}}